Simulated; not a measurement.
{"formula": "Ga5Al", "space_group": "Cmmm", "property": "Bader charges", "method": {"name": "r²SCAN, with Bader's analysis of the density", "program": "our DFT code", "known_error": "In our tests on over 100 crystals, our DFT code's and VASP's mean charges of an element differed by 0.01 e in the median, and by about 0.3 e at most, in perchlorates, where our DFT code's match a calculation with all the electrons."}, "notes": ["Sites are numbered by element in the order of the structure's list, and are given only where an element's atoms differ by 0.05 e or more.", "A Bader charge is not an oxidation state: in a salt it's usually smaller, and in an alloy it also counts how the atoms share the space.", "Our own script averages the atoms' charges, and gives any maximum of the density on a bond between two like atoms of a non-metal or metalloid to those atoms.", "Electrons between the atoms, as in an electride, count as an atom's unless the density has a maximum there."], "caution": "The crystal's structure or ground state is in some doubt; see the notes after the results.", "values": {"mean_charges_e": {"Ga": -0.13, "Al": 0.66}, "charges_of_unlike_sites_e": {"Ga1": -0.16, "Ga2": -0.18, "Ga3": -0.07}, "mean_basin_volumes_Å3": {"Ga": 18.0, "Al": 14.3}}, "structure": {"cell": {"a": 4.449, "b": 11.97, "c": 3.916}, "sites": [["Ga", "2a", 0, 0, 0], ["Ga", "4i", 0, 0.3329, 0], ["Ga", "4j", 0, 0.1642, 0.5], ["Al", "2c", 0.5, 0, 0.5]], "relaxed_in": "r²SCAN", "starting_structure": "a calculated one from the Alexandria database"}, "ground_state": {"method": "r²SCAN", "program": "our DFT code", "energy_above_hull_meV_per_atom": 131, "magnetic_order": "none"}, "notes_on_the_results": {"notes": ["The remaining notes are on the crystal's structure and ground state.", "Another structure of this formula, one from Alexandria in space group I4/mcm, lies 21 meV per atom below the crystal."]}, "run_times": {"this_property": ["Our DFT code, r²SCAN single point with Bader charges (6 atoms, 864 k-points): 29 s on 4 vCPUs (Intel Xeon)."]}}